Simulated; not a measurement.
{"formula": "K2Be2Si6O15", "space_group": "Cmc2_1", "property": "piezoelectric response", "method": {"name": "r²SCAN, from the Berry phases and stresses of strained cells, the Born charges and the vibrations at Γ, at 0 K", "program": "dft", "known_error": "In our tests of r²SCAN on three crystals like wurtzite, d₃₃ was 2 to 20% from the measured one, and a soft crystal's coefficients, or those whose electrons' and atoms' parts largely cancel, can be much further off."}, "notes": ["The coefficients are the independent ones of one domain, in Voigt's notation, with x along a and y in the plane of a and b. e is for a held strain, and d for a free crystal. Both change sign in the inverted crystal.", "The remaining notes are on the crystal's structure and ground state.", "The gap in r²SCAN is typically 20 to 30% too narrow, by our tests."], "structure": {"cell": {"a": 7.474, "b": 15.52, "c": 11.454}, "sites": [["K", "4a", 0, 0.0966, 0], ["K", "4a", 0, 0.2423, 0.2774], ["Be", "8b", 0.1532, 0.382, 0.6431], ["Si", "4a", 0, 0.3511, 0.8813], ["Si", "4a", 0, 0.4526, 0.419], ["Si", "8b", 0.2065, 0.0558, 0.7256], ["Si", "8b", 0.2112, 0.2111, 0.5495], ["O", "4a", 0, 0.0746, 0.7657], ["O", "4a", 0, 0.2037, 0.5131], ["O", "4a", 0, 0.3567, 0.7421], ["O", "4a", 0, 0.4025, 0.5406], ["O", "4a", 0, 0.4452, 0.9406], ["O", "8b", 0.1777, 0.425, 0.3449], ["O", "8b", 0.18, 0.3012, 0.9259], ["O", "8b", 0.2276, 0.0378, 0.174], ["O", "8b", 0.2325, 0.2001, 0.1073], ["O", "8b", 0.2359, 0.3681, 0.1353]], "relaxed_in": "r²SCAN", "starting_structure": "a measured one from the Crystallography Open Database"}, "values": {"largest_longitudinal_e_C_per_m2": 0.18, "largest_longitudinal_d_pC_per_N": 2.5, "largest_shear_d_pC_per_N": 5.8, "size_of_hydrostatic_d_pC_per_N": 0.3, "largest_longitudinal_g_mV_m_per_N": 50.5, "largest_thickness_coupling_k2_percent": 0.5, "largest_shear_thickness_coupling_k2_percent": 2.4, "largest_clamped_film_e31f_C_per_m2": 0.3, "largest_harvesting_figure_GPa": 1.8, "e_C_per_m2": {"e15": 0.02, "e24": 0.22, "e31": -0.01, "e32": 0.06, "e33": -0.1}, "d_pC_per_N": {"d15": 0.4, "d24": 5.8, "d31": 0.3, "d32": 1.2, "d33": -1.3}, "elastic_constants_GPa": {"C11": 134, "C12": 28.3, "C13": 65.3, "C22": 126, "C23": 82.1, "C33": 172, "C44": 38.1, "C55": 67.5, "C66": 39.9}}, "ground_state": {"method": "r²SCAN", "program": "dft", "energy_above_hull_meV_per_atom": 0, "magnetic_order": "none"}, "notes_on_the_results": {"notes": ["The longitudinal e is largest in size along (x, y, z) = (0.00, 0.85, 0.53), at +0.18 C/m². Of that, −0.05 comes from the electrons with the atoms held, and +0.23 from the atoms' shifts.", "A plate's most nearly longitudinal thickness vibration has a coupling k² of up to 0.5%, with the plate's normal along (x, y, z) = (0.00, 0.87, 0.48). Along it, the static permittivity with the cell held is 5.6, and the stiffness against stretching is 140 GPa. A shear thickness vibration's k² is up to 2.4%, with the normal along b. Its motion is along (x, y, z) = (0.00, 0.00, 1.00), with an e of 0.22 C/m² in size and a stiffness at zero field of 38.1 GPa. The static permittivity along that normal is 5.8.", "In a film that its substrate holds in the plane, the transverse coefficient e₃₁,f, which is the charge on its faces for a stretch in the plane, is up to 0.30 C/m² in size, with the film's normal along (x, y, z) = (0.00, 0.85, 0.52). With that normal, e₃₁,f is −0.30 C/m² for a stretch along (x, y, z) = (0.00, −0.52, 0.85), against −0.07 for one across that. Of the −0.30, +0.07 comes from the electrons with the atoms held, and −0.37 from the atoms' shifts. The harvesting figure e₃₁,f²/ε is up to 1.8 GPa, with the normal along (x, y, z) = (0.00, 0.85, 0.53), where the film's relative permittivity is 5.5.", "In size, the largest longitudinal d is 2.5 pC/N, along (x, y, z) = (0.00, 0.85, 0.53). The largest voltage coefficient g of a plate with electrodes on its faces, which is d over the free crystal's permittivity, both along its normal, is 50.5 mV m/N, along (x, y, z) = (0.00, 0.83, 0.56). The largest shear coefficient of any cut is 5.8 pC/N in size, with the field along b, and the shear in a plane that contains the field. The hydrostatic coefficient, which is the polarisation that an equal pressure on all sides gives, is 0.3 pC/N in size. For a field along the polar axis, in whichever sense gives the larger result, the least of the three principal strain coefficients is −1.2 pC/N."]}, "run_times": {"this_property": ["r²SCAN DFPT Γ-point phonons, permittivity and Born charges with their ground state (50 atoms, 18 k-points, further k-points of its own for the field's response): 8.2 min on 16 vCPUs (Intel Xeon).", "r²SCAN single point with Berry-phase polarisation, 7 runs (50 atoms, 48 k-points): 12 to 45 s each on 16 vCPUs, summing to 3.3 min.", "Together these used 3.1 vCPU-hours."]}}